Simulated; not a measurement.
{"formula": "SrMg5Sb4", "space_group": "P-3m1", "property": "electronic permittivity and Born charges", "method": {"name": "HSE06 perturbation theory, with the ions held, on the structure from r²SCAN+rVV10", "program": "dft", "known_error": "In our tests of HSE06 on 19 crystals without moments, the electronic permittivity was typically 2% from the measured one, and at worst 35% too low."}, "notes": ["The indices and the reflectance, at normal incidence, hold well below the gap and above the vibrations, and the polarisability is by Clausius and Mossotti's relation. A single permittivity is a mean over directions, and the single index and the reflectance follow from the mean electronic permittivity. The principal indices are listed lowest first, and the birefringence is their spread.", "Tensors have x along a and y in the plane of a and b, and a Born tensor is that of the atom at its site's listed position, with a row for each direction of the field. An element's sites are numbered in the structure's order.", "The structure's stability wasn't tested in HSE06.", "The values leave out spin–orbit coupling.", "The remaining notes are on the crystal's structure and ground state.", "Without spin–orbit coupling, a narrow gap in r²SCAN+rVV10 of a compound of Sb, Te, Hg or Tl can be too wide as well as too narrow.", "With spin–orbit coupling a gap in r²SCAN+rVV10 is usually too narrow, so it needn't be nearer the real one than the gap without."], "caution": "Some of these results are doubtful; see the notes after them.", "structure": {"cell": {"a": 4.63, "c": 15.051}, "sites": [["Sr", "1a", 0, 0, 0], ["Mg", "1b", 0, 0, 0.5], ["Mg", "2d", "1/3", "2/3", 0.1972], ["Mg", "2d", "1/3", "2/3", 0.6722], ["Sb", "2d", "1/3", "2/3", 0.3914], ["Sb", "2d", "1/3", "2/3", 0.8648]], "relaxed_in": "r²SCAN+rVV10", "starting_structure": "a calculated one, made by putting other elements into a structure from the Materials Project or the Crystallography Open Database and relaxing it with the learned potential PET-OMat"}, "values": {"electronic_permittivity": 9.89, "refractive_index": 3.15, "principal_refractive_indices": [3.124, 3.124, 3.188], "birefringence": 0.065, "reflectance_below_the_gap": 0.268, "electronic_polarisability_Å3_per_formula_unit": 49.9, "electronic_permittivity_tensor": [[9.76, 0, 0], [0, 9.76, 0], [0, 0, 10.2]], "born_charges_e": [{"site": "Sr", "mean": 2.63, "tensor": [[2.24, 0, 0], [0, 2.24, 0], [0, 0, 3.42]]}, {"site": "Mg1", "mean": 2.93, "tensor": [[3.13, 0, 0], [0, 3.13, 0], [0, 0, 2.54]]}, {"site": "Mg2", "mean": 1.6, "tensor": [[1.63, 0, 0], [0, 1.63, 0], [0, 0, 1.52]]}, {"site": "Mg3", "mean": 1.88, "tensor": [[1.94, 0, 0], [0, 1.94, 0], [0, 0, 1.77]]}, {"site": "Sb1", "mean": -3.18, "tensor": [[-3.39, 0, 0], [0, -3.39, 0], [0, 0, -2.78]]}, {"site": "Sb2", "mean": -3.08, "tensor": [[-2.87, 0, 0], [0, -2.87, 0], [0, 0, -3.5]]}]}, "ground_state": {"method": "r²SCAN+rVV10", "program": "dft", "energy_above_hull_meV_per_atom": 8, "magnetic_order": "none"}, "notes_on_the_results": {"notes": ["Those differ slightly, which adds to the error of any difference between the runs, and can by itself fail a check.", "The field's first k-mesh was too coarse, so HSE06's response is from a finer one.", "Where the gap without exact exchange is narrow or closed, as it is here, HSE06's electronic permittivity can be far off."]}, "run_times": {"this_property": ["HSE06 single point (10 atoms, 36 k-points): 27 s on 16 vCPUs (Intel Xeon).", "HSE06 DFPT permittivity and Born charges with their ground state, 2 runs (10 atoms): 5.1 min (36 k-points) and 19 min (72 k-points, 400-point k-mesh for the field's response in a reduced basis, 1,944-point k-mesh for the sum of the electric susceptibility, 9-point k-mesh for the exact exchange in that response) on 32 vCPUs (Intel Xeon).", "r²SCAN DFPT permittivity and Born charges with their ground state (10 atoms, 36 k-points): 2.9 min on 4 vCPUs (Intel Xeon).", "r²SCAN DFPT permittivity and Born charges with their ground state (10 atoms, 72 k-points, 400-point k-mesh for the density and further k-points of its own for the field's response): 54 s on 16 vCPUs (AMD EPYC).", "Together these used 13 vCPU-hours."]}}